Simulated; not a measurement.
{"property": "capture of carriers at a defect's level", "host": "zinc-blende GaAs", "formula": "GaAs", "space_group": "F-43m", "defect": "O on a site of As next to a vacancy of As", "symbol": "O_As–v_As", "level": "(+1/0)", "series": ["Capture at the levels of O_As–v_As in zinc-blende GaAs", "Capture at the (+1/0) level of O_As in zinc-blende GaAs, alone and with a neighbouring defect", "Capture at the (+1/0) level of v_As in zinc-blende GaAs, alone and with a neighbouring defect"], "method": "Every value is calculated by DFT, and not measured, in our plane-wave PAW DFT code. Each is under its method's name: the screened hybrid HSE06; DD-r²SCAN, which is r²SCAN with a share of 1/ε∞ = 0.086 of unscreened exact exchange; the middle-range hybrid HISS; or plain r²SCAN, whose gap is too narrow. The cell has 216 sites, on r²SCAN's lattice, with one mean-value k-point and smooth cutoffs centred on 510 eV (HSE06 and HISS) and 540 eV (DD-r²SCAN and r²SCAN). The defect's runs and the band edges take large frozen cores for As. Each charge's start came from a search of many sites, shapes and spins in r²SCAN and HSE06, on an earlier build. HSE06 relaxed those starts. To find two states that a downhill path joins, one charge's structure is then given the other charge and relaxed. Each method relaxed both states at those spins, and followed each along the line through the minima, with closed shells kept unpolarised. Lower electronic states were searched for at both minima's structures, and not at the other points. The points take a looser SCF tolerance than the default, which moved a test's energy by under 0.2 meV. Where the carrier leaves its orbital on the defect, the difference of the two curves is extended as a straight line. Levels have Kumagai and Oba's correction (Phys. Rev. B 89, 195205), and count from that method's own band edges. The ions beyond the cell are added, as a second vibration that a point charge displaces, to the relaxation energies, Huang–Rhys factors, light, barriers and cross-sections. Cross-sections follow Alkauskas, Yan and Van de Walle (Phys. Rev. B 90, 075202), on each method's anharmonic curves. All take HSE06's electron–phonon coupling with the bands within 26 meV of the edge, uncorrected for the cell's charge, and a point charge's Sommerfeld factor at HSE06's harmonic mean mass. That analysis is by our own code. There is no spin–orbit coupling, dispersion term, vibrational entropy or narrowing of the gap by vibrations.", "lab_check": {"result": "This kind missed most of the marks that were set before it was compared with measurements. Only its levels passed. The figures are HSE06's, mostly for Si, Ge and GaN, and no gate oxide or silicon nitride was checked.", "levels": "Passed in HSE06 and DD-r²SCAN, and missed in the other two. 55 of 57 were found, and missed by 0.13 eV on average (10% of the gap), and by up to 0.67. DD-r²SCAN's missed by 0.13, HISS's by 0.18 and r²SCAN's by 0.28. Differences within a host missed by 0.14 eV, which is 90% of their mean size, though those over 0.2 eV had the right sign in 93% of pairs. The only three in oxides (Ga₂O₃ and ZnO) were all about 0.4 eV too shallow (34 to 71% of their depth). HSE06's gaps of GaN and AlN are 8% too narrow, and the other hybrids' 5 to 16% too wide. Oxides' gaps may be further off.", "relaxation_energies": "Missed. 20 were too large by 0.17 eV on average (53% of the measured mean), as an offset and not a factor, and the other hybrids' were larger still. In GaN about 0.07 eV of that comes from how the measured ones are defined. Changes within a host were good to 28%, and those over 0.1 eV had the right sign in 96% of pairs. Ten phonon energies were 37% too low, largely as they leave out the ions beyond the cell.", "light": "Missed. All 16 energies were too low, by 0.45 eV on average (17%; DD-r²SCAN's missed by 12% and HISS's by 11%) and by up to 1.3 in ZnO, though changes over 0.2 eV within a host all had the right sign. Ten widths in GaN were within 11% on average, but their order was unreliable.", "cross_sections": "Missed badly. 30 of 44 got a value. The 16 that release under three times their relaxation energy were off by a median factor of 10, and by up to 10⁵. The other 14 were off by a median factor of about 6,000, and by up to 10¹⁰ or more, nearly all too low, as were all 7 at attractive centres.", "barriers": "Missed. The cross-sections' own had a value for only 11, which missed by 0.02 eV on average, or as much as their size. Of the 16 classical barriers on the curves, 8 were under 0.1 eV, and the rest were 0.12 to 2.3 eV. So a high barrier or a small cross-section here doesn't show that the real capture is slow."}, "known_error": "A random sample, of 69 levels of 25 defects, was repeated in HSE06 in a cell about twice as large, at one k-point. In gaps over 2 eV the levels moved by 0.3% of the gap on average, the relaxation energies by 1.5% of their mean and the barriers by 5% of theirs. In narrower gaps those were 1.3%, 7% and 27%, the last mostly in a few cases. Cross-sections typically moved under twofold, but at worst by over 10⁵ (in Ge). By the later, fuller set of those repeats, about one in nine distances between the minima, and one in seven Huang–Rhys factors, moved by 10% or more. Searching 26 crossings in all coordinates changed their barriers by about 20% of their mean, and lowered 5 by over 0.1 eV. In a small cell, VASP's HSE06 repeated 172 sums of the two relaxation energies to 0.3% of their mean in the wider gaps, and to 0.5% in the narrower. In one more it ended in another electronic state, and was 55% higher. A barrier that rests on an extended curve is rough. Searching 61 defects again, with three times the random moves, found a lower state at 7 of their 183 stable charges (4%).", "definitions": "Q is the mass-weighted distance along the straight line from the higher charge's minimum (x = 0) to the lower's (x = 1). A charge's relaxation energy is its energy at the other's structure above its own minimum. Its phonon energy is from the cell's curvature along Q about that minimum, and its Huang–Rhys factor counts the phonons in its relaxation. A barrier on the curves is the least classical energy at which the two states meet, with the carrier at its band's edge. Tunnelling or a crossing off the line can make a real activation energy far lower, and a repulsive centre's field adds to it. Marcus's is (released − λ)²/4λ, for the mean relaxation energy λ, where the two are within twofold. A capture is inverted if it releases more than the final charge's relaxation energy. Light's energies are vertical ones, between the level and that band's edge. They're given where they lie in the gap and both charges keep the carrier on the defect, and don't show that it glows. A width is at half height, for a Gaussian. It takes one vibration along the line for all those in the cell, and so is narrower than they would give wherever soft and stiff ones both take part. A cross-section is for direct capture by many phonons alone, into one final structure, and is the coefficient over √(3kT/m), with the density-of-states mass. It leaves out capture through excited or hydrogen-like states, other vibrations, Auger capture and light, so a real one can be far larger. The carrier is taken to be in its band, though many oxides trap holes by themselves. A host's atom between the sites, with an empty site beside it, has sometimes just swung aside by about 1 Å, with its bonds whole. A small v is a vacancy.", "notes_with_values_in_HSE06_unless_they_name_another_method": ["Some of these results are doubtful; see the notes after them."], "band_gap_eV": {"HSE06": 1.35, "DD-r²SCAN": 1.35, "HISS": 1.72, "r²SCAN": 0.96}, "level_above_valence_band_eV": {"HSE06": 0.35, "DD-r²SCAN": 0.39, "HISS": 0.6, "r²SCAN": 0.18}, "distance_between_the_minima_u½Å": {"HSE06": 11.09, "DD-r²SCAN": 10.92, "HISS": 10.51, "r²SCAN": 10.67}, "longest_move_of_an_atom_Å": {"HSE06": 0.87, "DD-r²SCAN": 0.87, "HISS": 0.86, "r²SCAN": 0.85}, "part_of_each_relaxation_energy_from_ions_beyond_the_cell_eV": 0.01, "states": [{"charge": 1, "net_spin_μB": 1, "structure_in_HSE06": "One Ga lies between the sites, with 2 As at 2.55 to 2.68 Å and 2 Ga at 2.67 to 3.01 Å. One O lies 0.59 Å from a 4-fold site of As, with 3 Ga at 1.98 to 1.99 Å. A 4-fold site of Ga is empty, 1.30 Å from the Ga and 3.04 Å from the O. A 4-fold site of As is empty, 1.45 Å from the Ga and 4.51 Å from the O. The two empty sites are 2.45 Å apart. Those two atoms are 4.08 Å apart.", "relaxation_is_a_rough_one_from_an_extended_curve_in": "HSE06, DD-r²SCAN, HISS and r²SCAN", "relaxation_energy_eV": {"HSE06": 0.41, "DD-r²SCAN": 0.45, "HISS": 0.6, "r²SCAN": 0.34}, "phonon_energy_meV": {"HSE06": 8, "DD-r²SCAN": 9, "HISS": 9, "r²SCAN": 8}, "Huang_Rhys_factor": {"HSE06": 47.0, "DD-r²SCAN": 51.0, "HISS": 64.0, "r²SCAN": 39.0}}, {"charge": 0, "net_spin_μB": 0, "structure_in_HSE06": "One Ga lies between the sites, with 2 As at 2.51 Å and 1 Ga at 2.57 Å. One O lies 0.59 Å from a 4-fold site of As, with 3 Ga at 1.99 Å. A 4-fold site of Ga is empty, 1.33 Å from the Ga and 3.04 Å from the O. A 4-fold site of As is empty, 1.84 Å from the Ga and 4.50 Å from the O. The two empty sites are 2.45 Å apart. Those two atoms are 4.30 Å apart. Of the host's other atoms, these have drawn together: Ga–Ga from 4.01 to 2.90 Å.", "relaxation_energy_eV": {"HSE06": 0.37, "DD-r²SCAN": 0.33, "HISS": 0.44, "r²SCAN": 0.29}, "phonon_energy_meV": {"HSE06": 11, "DD-r²SCAN": 10, "HISS": 11, "r²SCAN": 10}, "Huang_Rhys_factor": {"HSE06": 33.0, "DD-r²SCAN": 31.0, "HISS": 39.0, "r²SCAN": 28.0}}], "electron_capture": {"reaction": "O_As–v_As(+1) + e⁻ → O_As–v_As(0)", "centre": "attractive", "energy_released_eV": {"HSE06": 1.01, "DD-r²SCAN": 0.95, "HISS": 1.12, "r²SCAN": 0.77}, "barrier_on_the_curves_eV": {"HSE06": "not found, as the level stops moving", "DD-r²SCAN": "not found, as the level stops moving", "HISS": "not found, as the level stops moving", "r²SCAN": "not found, as the level stops moving"}, "Marcus's_barrier_eV": {"HSE06": 0.24, "DD-r²SCAN": 0.2, "HISS": 0.17, "r²SCAN": 0.17}, "emitted_light_eV": {"HSE06": 0.64, "DD-r²SCAN": 0.62, "HISS": 0.68, "r²SCAN": 0.49}, "its_width_at_0_K_eV": {"HISS": 0.08, "r²SCAN": 0.06}, "no_cross_section": "The curves give none."}, "hole_capture": {"reaction": "O_As–v_As(0) + h⁺ → O_As–v_As(+1)", "centre": "neutral", "energy_released_eV": {"HSE06": 0.35, "DD-r²SCAN": 0.39, "HISS": 0.6, "r²SCAN": 0.18}, "barrier_rests_on_an_extended_curve_in": "HSE06, DD-r²SCAN, HISS and r²SCAN", "barrier_on_the_curves_eV": {"HSE06": 0.01, "DD-r²SCAN": 0.01, "HISS": 0.0, "r²SCAN": 0.05}, "Marcus's_barrier_eV": {"HSE06": 0.0, "DD-r²SCAN": 0.0, "HISS": 0.0, "r²SCAN": 0.01}, "absorbed_light_that_frees_the_carrier_eV": {"HSE06": 0.71, "DD-r²SCAN": 0.73, "HISS": 1.04, "r²SCAN": 0.47}, "direct_multiphonon_cross_section_at_300_K_cm²": {"HSE06": 8e-15, "DD-r²SCAN": 7.4e-15, "HISS": 7.9e-15, "r²SCAN": 1.3e-15}, "its_range_among_the_hybrids_in_decades": 0.0, "in_HSE06": {"coupling_eV_per_u½Å": 0.0025, "coupling_taken_at": "O_As–v_As(+1)", "Sommerfeld_factor_at_300_K": 1.0, "coefficient_at_300_K_cm³_per_s": 1.2e-07, "cross_section_cm²": {"150 K": 1.2e-14, "450 K": 5.9e-15}, "its_activation_energy_near_300_K_eV": -0.02}}, "agreement_between_methods": {"the_level_lies": {"in the gap's lower half": "HSE06, DD-r²SCAN, HISS and r²SCAN"}, "the_electron's_capture_is": {"inverted": "HSE06, DD-r²SCAN, HISS and r²SCAN"}, "the_hole's_capture_is": {"not inverted": "HSE06, DD-r²SCAN, HISS and r²SCAN"}, "range_of_λ_among_the_hybrids_as_percent_of_its_mean": 31}, "atoms_in_HSE06": {"orbital_that_takes_the_carrier": "By Löwdin's projections at x = 0.5 and one k-point, which can make like atoms differ, it has 17% on Ga5 (mostly p), 15% on Ga1 (mostly p), 10% on Ga7 (mostly p), 7% on Ga6 (mostly p) and 5% on As3 (mostly p), and 12% on the half of the atoms that is furthest from the defect.", "bonds_and_near_distances_that_change_most_Å_from_+1_to_0": ["Ga7–Ga5 4.171 → 2.897", "Ga7–Ga6 4.381 → 3.866", "Ga1–Ga5 3.014 → 3.487", "Ga1–Ga7 3.865 → 3.487", "Ga7–As5 2.404 → 2.633", "Ga1–As1 2.677 → 2.508", "Ga5–As4 2.469 → 2.634", "Ga1–Ga6 2.673 → 2.568", "Ga7–As6 2.408 → 2.502"], "shortest_distances_between_a_vacancy's_neighbours_Å": ["Ga–Ga 2.67 → 2.57 (4.01 in the perfect crystal)", "Ga–Ga 3.01 → 3.49 (4.01 in the perfect crystal)", "Ga–Ga 4.17 → 2.90 (4.01 in the perfect crystal)", "Ga–Ga 3.87 → 3.49 (4.01 in the perfect crystal)", "Ga–Ga 3.94 → 3.87 (4.01 in the perfect crystal)", "Ga–Ga 4.38 → 3.87 (4.01 in the perfect crystal)"], "columns": "atom | place at x = 0, in Å from the defect's middle | move to x = 1, in Å | moments at x = 0 and 1, in μB | Bader charges likewise", "nearest_atoms": ["Ga1 | 0.65 0.87 -0.65 | 0.47 -0.12 -0.17 | 0.21 0.00 | 0.35 0.46", "O1 | -0.91 -1.94 1.86 | -0.01 0.01 0.00 | 0.00 0.00 | -1.31 -1.31", "Ga2 | -1.84 -2.92 0.43 | -0.05 0.03 -0.01 | 0.00 0.00 | 1.09 1.08", "Ga3 | -1.87 -0.50 2.84 | -0.03 0.01 -0.02 | 0.00 0.00 | 1.08 1.08", "Ga4 | 0.53 -2.91 2.84 | -0.01 0.01 -0.01 | 0.00 0.00 | 1.08 1.08", "As1 | 2.04 -1.33 -1.27 | 0.15 -0.13 -0.07 | 0.00 0.00 | -0.79 -0.83", "Ga5 | -1.80 2.44 0.11 | -0.18 -0.20 -0.37 | 0.17 0.00 | 0.60 0.55", "As2 | 2.15 1.30 1.37 | 0.04 -0.03 0.02 | 0.00 0.00 | -0.81 -0.83", "Ga6 | 0.99 2.59 -2.67 | 0.07 -0.03 0.04 | 0.14 0.00 | 0.61 0.66", "Ga7 | -2.21 -0.40 -2.92 | 0.23 0.59 0.60 | 0.01 0.00 | 0.74 0.55", "As3 | -3.29 1.08 1.52 | -0.03 0.01 -0.03 | 0.07 0.00 | -0.79 -0.81", "As4 | -0.56 4.06 1.50 | -0.10 -0.17 -0.20 | 0.03 0.00 | -0.80 -0.78", "As5 | -0.54 -1.59 -4.17 | -0.11 0.22 0.21 | 0.00 0.00 | -0.80 -0.78", "As6 | -3.43 1.26 -4.16 | 0.03 -0.02 0.08 | 0.00 0.00 | -0.81 -0.81"]}, "curves_in_HSE06": {"columns": "x | Q in u½Å | the cell's energy in eV above its own minimum, of O_As–v_As(+1) | of O_As–v_As(0). Brackets mark a point that the curve leaves out, as one charge's electrons are changing their state there or before it, and a dash one that wasn't obtained.", "points": ["-1.25 | -13.87 | 2.587 | 2.895", "-0.94 | -10.41 | 1.406 | 1.731", "-0.65 | -7.25 | 0.637 | 0.986", "-0.34 | -3.81 | 0.156 | 0.529", "0.00 | 0.00 | 0.000 | 0.354", "0.12 | 1.39 | 0.015 | 0.328", "0.25 | 2.77 | 0.052 | 0.300", "0.38 | 4.16 | 0.100 | 0.259", "0.50 | 5.55 | 0.153 | 0.203", "0.62 | 6.93 | 0.207 | 0.139", "0.75 | 8.32 | 0.262 | 0.074", "0.88 | 9.70 | 0.319 | 0.022", "1.00 | 11.09 | (0.378) | 0.000", "1.33 | 14.75 | (0.744) | 0.288", "1.45 | 16.10 | (1.109) | 0.645", "1.61 | 17.82 | (1.942) | 1.475", "1.74 | 19.28 | (3.159) | 2.691"]}, "host_crystal": {"primitive_cell_Å": ["2.8340 -2.8341 0.0000", "-2.8340 0.0000 -2.8340", "2.8340 2.8341 0.0000"], "supercell_matrix": [[3, 6, 3], [3, 0, 3], [3, 0, -3]], "nearest_image_Å": 17, "means_over_directions_in_r²SCAN": {"optical_permittivity": 11.67, "static_permittivity": 13.6, "mean_longitudinal_optical_phonon_meV": 36}, "masses_of_one_band_and_valley_in_HSE06": {"electron": {"density_of_states": 0.061, "harmonic_mean": 0.061}, "hole": {"density_of_states": 0.58, "harmonic_mean": 0.13}}}, "notes_on_the_results": {"notes_with_values_in_HSE06_unless_they_name_another_method": ["This O_As–v_As(+1) lies 0.03 eV above the lowest that was found at that charge, though at one k-point that may only reflect how it's turned. The level between the two charges' lowest states is at 0.38 eV from the valence band's edge.", "O_As–v_As(+1) is never the lowest charge (a negative U), by at least 0.05 eV: +2 and 0 are equal at 0.42 eV from the valence band's edge.", "In HSE06, DD-r²SCAN, HISS and r²SCAN the level stops moving along the line before it reaches the conduction band. An excited state, which an extended curve may follow, or other motions could still take it there, so this doesn't show that electrons are captured slowly.", "In HSE06, DD-r²SCAN, HISS and r²SCAN an atom moves by over 0.6 Å, so one straight vibration describes the change only roughly.", "In this host bonds that should be equal can come out slightly unequal. "]}, "run_times": ["HSE06 relaxation and search for lower electronic states in our DFT code, 3 runs (215 atoms): 48 to 92 s each on one H100.", "HSE06 in our DFT code: both charges' relaxations, the points of both curves, and the searches for lower electronic states (215 atoms): 669 s on one H100.", "HSE06 relaxation of the perfect supercell, and band edges in the primitive cell, in our DFT code (216 atoms): 16 s on one H100.", "HSE06 electron–phonon couplings with the band edges in our DFT code (215 atoms): 514 s on one H100.", "DD-r²SCAN in our DFT code: both charges' relaxations, the points of both curves, and the searches for lower electronic states (215 atoms): 750 s on one H100.", "DD-r²SCAN relaxation of the perfect supercell, and band edges in the primitive cell, in our DFT code (216 atoms): 33 s on one H100.", "HISS in our DFT code: both charges' relaxations, the points of both curves, and the searches for lower electronic states (215 atoms): 671 s on one H100.", "HISS relaxation of the perfect supercell, and band edges in the primitive cell, in our DFT code (216 atoms): 32 s on one H100.", "r²SCAN in our DFT code: both charges' relaxations, the points of both curves, and the searches for lower electronic states (215 atoms): 4,612 s on 32 vCPUs (AMD EPYC 9755).", "r²SCAN relaxation of the perfect supercell, and band edges in the primitive cell, in our DFT code (216 atoms): 182 s on 32 vCPUs (Intel Xeon)."]}